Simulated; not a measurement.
{"formula": "Nb4WMo5", "space_group": "P4/mmm", "property": "plasma frequency and Fermi velocity", "method": {"name": "r²SCAN", "program": "The DFT code and BoltzTraP2 26.3.1", "known_error": "In our tests on 28 metals, its plasma frequencies missed the measured ones by 13% in the median and were mostly too high, most of all in the magnets Fe and FeSn, at 1.7 and 2.6 times the measured."}, "notes": ["BoltzTraP2 interpolated the bands from 1995 irreducible k-points. The sums over the Fermi surface are at 300 K, without spin–orbit coupling. The plasma frequency is Drude's, unscreened. All electrons are taken to have one mean free path λ, which isn't calculated. Correlations that make electrons heavier are left out."], "values": {"plasma_frequency_eV": 7.5, "rms_fermi_velocity_1e5_m_per_s": 8.3, "resistivity_times_mean_free_path_1e-16_ohm_m2": 7.67, "lowest_plasma_frequency_eV": 6.88, "highest_plasma_frequency_eV": 7.79, "resistivity_times_mean_free_path_along_best_axis_1e-16_ohm_m2": 7.12, "resistivity_times_mean_free_path_along_worst_axis_1e-16_ohm_m2": 9.04}, "structure": {"cell": {"a": 3.205, "c": 16.051}, "sites": [["Nb", "2g", 0, 0, 0.1986], ["Nb", "2g", 0, 0, 0.3994], ["W", "1a", 0, 0, 0], ["Mo", "1d", 0.5, 0.5, 0.5], ["Mo", "2h", 0.5, 0.5, 0.0968], ["Mo", "2h", 0.5, 0.5, 0.2984]], "relaxed_in": "r²SCAN", "starting_structure": "a calculated one from the Alexandria database"}, "ground_state": {"method": "r²SCAN", "program": "dft", "energy_above_hull_meV_per_atom": 9, "magnetic_order": "none"}, "notes_on_the_results": {"notes": ["The plasma frequency is 7.79 eV in the ab plane and 6.88 along c, with a root mean square of 7.50. On their own k-mesh, these sums have 0.51 states per eV and atom at the Fermi level.", "The resistivity times λ is 7.12 × 10⁻¹⁶ Ω m² in the ab plane and 9.04 along c, with a harmonic mean of 7.67."]}, "run_times": {"this_property": ["r²SCAN single point with band energies (10 atoms, 288 k-points, bands at 57 k-points): 17 s on 4 vCPUs (AMD EPYC).", "r²SCAN single point with band energies, 9 runs (10 atoms, 288 k-points): from 9 s (bands at 132 k-points) to 24 s (bands at 998 k-points) on 16 vCPUs (AMD EPYC), summing to 2.5 min.", "BoltzTraP2, band interpolation and Boltzmann transport, 5 runs (10 atoms, 10 bands): from 9 s (308 irreducible k-points) to 41 s (1,995 irreducible k-points) on 4 vCPUs, summing to 90 s.", "Together these used 48 vCPU-minutes."]}}